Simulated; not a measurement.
{"formula": "C34H22N4O8", "space_group": "P-1", "property": "refractive index and optical absorption", "method": {"name": "r²SCAN+rVV10 by independent particles, moved to HSE06's gap, without excitons, local fields, phonons or spin–orbit coupling", "program": "dft", "known_error": "In our tests on three crystals of molecules or rare-gas atoms the refractive index was 6 to 9% too high, partly because their relaxed cells are denser than the measured ones."}, "notes": ["Local fields, which are strong in a molecule or a molecular ion, would lower the index most along its bonds, and can halve the birefringence, though they hardly changed a carbonate's.", "The onsets rest on HSE06's gap, which is too narrow in such crystals, and leave out excitons, which lower a real edge and so take back much of that error, or reverse it. In our two tests, that gap lay 0.3 and 0.4 eV above the measured edge of absorption.", "Coordinates of k are in the reciprocal axes of the conventional cell.", "The remaining notes are on the crystal's structure and ground state.", "In a crystal of molecules, the gap in r²SCAN+rVV10 was typically 35 to 45% narrower than by G₀W₀ in our tests."], "structure": {"cell": {"a": 6.915, "b": 7.055, "c": 13.742, "alpha": 92.94, "beta": 103.09, "gamma": 106.07}, "sites": [["C", "2i", 0.0303, 0.1687, 0.2533], ["C", "2i", 0.0275, 0.306, 0.8994], ["C", "2i", 0.0767, 0.7865, 0.9465], ["C", "2i", 0.1349, 0.2387, 0.1009], ["C", "2i", 0.1324, 0.759, 0.0512], ["C", "2i", 0.1857, 0.2134, 0.2035], ["C", "2i", 0.1738, 0.8504, 0.8004], ["C", "2i", 0.2048, 0.4306, 0.6252], ["C", "2i", 0.2171, 0.6823, 0.2485], ["C", "2i", 0.2381, 0.3296, 0.948], ["C", "2i", 0.2887, 0.2924, 0.0453], ["C", "2i", 0.2829, 0.0966, 0.5186], ["C", "2i", 0.3387, 0.7946, 0.1062], ["C", "2i", 0.3605, 0.4627, 0.5621], ["C", "2i", 0.3819, 0.7567, 0.2051], ["C", "2i", 0.3929, 0.3052, 0.5082], ["C", "2i", 0.4692, 0.6562, 0.5535], ["H", "2i", 0.0601, 0.1485, 0.3321], ["H", "2i", 0.1049, 0.405, 0.7658], ["H", "2i", 0.1508, 0.8395, 0.4402], ["H", "2i", 0.2365, 0.644, 0.3247], ["H", "2i", 0.2968, 0.8816, 0.7612], ["H", "2i", 0.3472, 0.2353, 0.2419], ["H", "2i", 0.3538, 0.3752, 0.9055], ["H", "2i", 0.4483, 0.3032, 0.0827], ["H", "2i", 0.4418, 0.7794, 0.593], ["H", "2i", 0.4617, 0.8549, 0.0696], ["H", "2i", 0.4611, 0.2197, 0.7502], ["O", "2i", 0.0162, 0.3648, 0.582], ["O", "2i", 0.2259, 0.0479, 0.5938], ["O", "2i", 0.2789, 0.4831, 0.7191], ["O", "2i", 0.2539, 0.9716, 0.4379], ["N", "2i", 0.0223, 0.6554, 0.1975], ["N", "2i", 0.2282, 0.8303, 0.8971]], "relaxed_in": "r²SCAN+rVV10", "starting_structure": "a measured one from the Crystallography Open Database"}, "values": {"refractive_index_at_long_wavelengths": 1.88, "electronic_permittivity": 3.53, "refractive_index_at_589_nm": 1.95, "refractive_index_at_589_nm_by_polarisation": {"at 14° from b": 1.66, "perpendicular to the bc plane": 1.98, "at 11° from c": 2.17}, "birefringence_at_long_wavelengths": 0.437, "birefringence_at_589_nm": 0.507, "abbe_number": 16, "onset_of_direct_absorption_at_1_per_μm_eV": 3.99, "onset_above_band_gap_eV": 0.54, "onset_of_direct_absorption_at_10_per_μm_eV": 4.13, "direct_absorption_at_589_nm_per_μm": 0, "efficiency_of_an_ideal_solar_cell_0.5_μm_thick_by_direct_absorption_percent": 0.2}, "ground_state": {"method": "r²SCAN+rVV10", "program": "dft", "energy_above_hull_meV_per_atom": 205, "magnetic_order": "none"}, "notes_on_the_results": {"notes": ["Every transition is moved up by 1.07 eV, which makes the least direct gap 3.45 eV, as in HSE06. That is also its band gap.", "The transition across r²SCAN+rVV10's least direct gap, at the zone-boundary point k = (0.5, 0, 0), is forbidden or nearly so: its Kane energy 2|p|²/m is under 0.01 eV. The first transition at that point whose mean Kane energy is 1 eV or more lies 1.20 eV higher.", "Direct absorption that is under 1 per μm, but can still matter in a thick piece, begins at the least direct gap of 3.45 eV.", "The polarisations' onsets lie close together: their spread, from where one reaches 1 per μm to where all do, is 0.06 eV.", "Up to 10 eV, the mean ε₂, smoothed by 0.1 eV, has 5 peaks, of which the lowest in energy and the most prominent are 6.7 at 4.9 eV, 4.2 at 5.5 eV, 3.2 at 6.3 eV and 2.7 at 7.8 eV.", "The remaining notes are on the crystal's structure and ground state.", "Its volume ends 7% smaller than in the measured structure from which it began. The calculation leaves out thermal and zero-point expansion."]}, "run_times": {"this_property": ["HSE06 single point with band energies (68 atoms, 18 k-points, bands at 6 k-points): 45 s on 32 vCPUs (Intel Xeon).", "r²SCAN+rVV10 single point with independent-particle optics (68 atoms, 30 k-points, 269 bands, k·p interpolation between the k-points): 81 s on 16 vCPUs (AMD EPYC).", "r²SCAN+rVV10 single point with independent-particle optics (68 atoms, 30 k-points, 1 k-point for the optics, 87 empty bands): 39 s on 16 vCPUs (AMD EPYC).", "Together these used 56 vCPU-minutes."]}}